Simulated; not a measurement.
{"formula": "YMn2AlO2(BO3)2", "space_group": "Pc", "property": "electric field gradients and quadrupole couplings", "method": {"name": "r²SCAN+U (U = 1.7 eV on Mn)", "program": "dft", "known_error": "In our tests on 74 crystals, none a known magnet or with a U, 83 quadrupole couplings lay typically 10% from the measured ones, but small ones can be far off, and in four salts with nearly degenerate d orbitals Fe's Mössbauer splittings were mostly 1.6 to 3 times too large."}, "notes": ["The gradients are for atoms at rest. Vzz is the tensor's principal value of largest size. A coupling is the size of eQVzz/h, for the isotope's tabulated quadrupole moment Q (Stone, IAEA, INDC(NDS)-0833, 2021). A site's number counts its element's sites in the structure's order.", "The gradients are those of the magnetic state, whose order, uneven filling of the orbitals or slight distortion can give a site a gradient or an asymmetry that the structure's symmetry forbids. Where it makes a site's atoms differ, the largest is given. An NQR line leaves out the hyperfine field of that order, which would split it.", "The remaining notes are on the crystal's structure and ground state.", "In our tests on oxides of divalent Mn or Ni, the gap in r²SCAN with a U was mostly too narrow, by up to 1.8 eV.", "r²SCAN+U can choose the wrong magnetic order, or give one to a crystal that really has none."], "caution": "Some of these results are doubtful; see the notes after them.", "values": {"sites": {"Y": {"Vzz_1e21_V_per_m2": -8.02, "asymmetry": 0.96}, "Mn1": {"Vzz_1e21_V_per_m2": -4.74, "asymmetry": 0.74, "isotope": "55Mn", "quadrupole_coupling_size_MHz": 37.8, "highest_NQR_line_MHz": 10.4}, "Mn2": {"Vzz_1e21_V_per_m2": 2.94, "asymmetry": 0.09, "isotope": "55Mn", "quadrupole_coupling_size_MHz": 23.5, "highest_NQR_line_MHz": 7.03}, "Al": {"Vzz_1e21_V_per_m2": 2.3, "asymmetry": 0.42, "Vzz_axis": "at 56° to its shortest bond (to O)", "isotope": "27Al", "quadrupole_coupling_size_MHz": 8.14, "highest_NQR_line_MHz": 2.37}, "B1": {"Vzz_1e21_V_per_m2": 2.71, "asymmetry": 0.02, "isotope": "11B", "quadrupole_coupling_size_MHz": 2.66, "highest_NQR_line_MHz": 1.33}, "B2": {"Vzz_1e21_V_per_m2": 2.67, "asymmetry": 0.13, "isotope": "11B", "quadrupole_coupling_size_MHz": 2.62, "highest_NQR_line_MHz": 1.31}, "O1": {"Vzz_1e21_V_per_m2": 4.54, "asymmetry": 0.84, "isotope": "17O", "quadrupole_coupling_size_MHz": 2.81, "highest_NQR_line_MHz": 0.762}, "O2": {"Vzz_1e21_V_per_m2": -3.47, "asymmetry": 0.67, "isotope": "17O", "quadrupole_coupling_size_MHz": 2.15, "highest_NQR_line_MHz": 0.599}, "O3": {"Vzz_1e21_V_per_m2": 4.87, "asymmetry": 0.93, "isotope": "17O", "quadrupole_coupling_size_MHz": 3.01, "highest_NQR_line_MHz": 0.806}, "O4": {"Vzz_1e21_V_per_m2": -6.54, "asymmetry": 0.73, "isotope": "17O", "quadrupole_coupling_size_MHz": 4.05, "highest_NQR_line_MHz": 1.12}, "O5": {"Vzz_1e21_V_per_m2": 5.64, "asymmetry": 0.18, "isotope": "17O", "quadrupole_coupling_size_MHz": 3.49, "highest_NQR_line_MHz": 1.04}, "O6": {"Vzz_1e21_V_per_m2": -6.63, "asymmetry": 0.37, "isotope": "17O", "quadrupole_coupling_size_MHz": 4.1, "highest_NQR_line_MHz": 1.2}, "O7": {"Vzz_1e21_V_per_m2": 6.13, "asymmetry": 0.92, "isotope": "17O", "quadrupole_coupling_size_MHz": 3.79, "highest_NQR_line_MHz": 1.02}, "O8": {"Vzz_1e21_V_per_m2": -6.92, "asymmetry": 0.4, "isotope": "17O", "quadrupole_coupling_size_MHz": 4.28, "highest_NQR_line_MHz": 1.25}}}, "structure": {"cell": {"a": 3.327, "b": 9.801, "c": 9.854, "beta": 109.53}, "sites": [["Y", "2a", 0, 0.1423, 0], ["Mn", "2a", 0.2496, 0.351, 0.7603], ["Mn", "2a", 0.4121, 0.1703, 0.4029], ["Al", "2a", 0.696, 0.3692, 0.1635], ["B", "2a", 0.7157, 0.0631, 0.715], ["B", "2a", 0.8731, 0.4184, 0.4607], ["O", "2a", 0.2206, 0.2799, 0.2042], ["O", "2a", 0.4816, 0.2845, 0.9839], ["O", "2a", 0.5765, 0.0143, 0.5765], ["O", "2a", 0.7416, 0.1998, 0.7512], ["O", "2a", 0.7665, 0.4829, 0.3273], ["O", "2a", 0.84, 0.0278, 0.3278], ["O", "2a", 0.8663, 0.4806, 0.5855], ["O", "2a", 0.9913, 0.2844, 0.4755]], "relaxed_in": "r²SCAN+U (U = 1.7 eV on Mn)", "starting_structure": "a calculated one from the Materials Project"}, "ground_state": {"method": "r²SCAN+U", "program": "dft", "energy_above_hull_meV_per_atom": 67, "magnetic_order": "antiferromagnetic"}, "notes_on_the_results": {"notes": ["By Löwdin's projections, Al's p orbital along the axis of Vzz holds 0.38 electrons, and the two across it 0.43 each on average. These counts move charge from anions to cations, so they compare only between sites with like neighbours, and to about 0.03 electron. In our tests an imbalance of under 0.2 electron followed the gradient poorly.", "Where the asymmetry is near 1, Vzz's sign and axis say little."]}, "run_times": {"this_property": ["r²SCAN+U single point with electric field gradients (56 atoms, 72 k-points, spin-polarised): 99 s on 16 vCPUs (AMD EPYC).", "r²SCAN+U single point (56 atoms, 72 k-points, spin-polarised): 2.2 min on 16 vCPUs (AMD EPYC).", "Together these used 62 vCPU-minutes."]}}